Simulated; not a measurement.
{"formula": "MgRhF6", "space_group": "R-3", "property": "a calculation that gave no result", "of": {"calculation": "a search for hops in a learned potential", "settings": {"ion": "F", "by": "interstitial"}}, "method": {"name": "a search for hops in a learned potential, for the crystal as relaxed in r²SCAN", "program": "UPET 0.3.1, and the DFT code"}, "notes": ["The remaining notes are on the crystal's structure and ground state.", "r²SCAN can choose the wrong magnetic order, or give one to a crystal that really has none."], "caution": "The crystal's structure or ground state is in some doubt; see the notes after the results.", "structure": {"cell": {"a": 4.995, "c": 13.551}, "sites": [["Mg", "3a", 0, 0, 0], ["Rh", "3b", 0, 0, 0.5], ["F", "18f", 0.0089, 0.3706, 0.2491]], "relaxed_in": "r²SCAN", "starting_structure": "a calculated one from the Materials Project"}, "ground_state": {"method": "r²SCAN", "program": "dft", "energy_above_hull_meV_per_atom": 0, "magnetic_order": "ferromagnetic", "kind_of_order_is_decided_in_this_method": false}, "notes_on_the_results": {"notes": ["No barrier is given for interstitial F, since the search in the learned potential failed to reach the saddle of a hop that may decide the barrier. So DFT had no sound path to calculate. The search ran in the learned potential PET-OMat, in a supercell of 64 atoms that repeats every 10.0 Å, with the crystal's lattice held. The interstitial and its saddles were then relaxed again in a cell of 256 atoms (14.7 Å), whose energies are given. The potential has no notion of charge. The interstitial can rest in several forms. Form A is a pair of F atoms 2.23 Å apart that share one F site. Form B, which is 0.03 eV higher, is a pair of F atoms 2.27 Å apart that share one F site. Form C, which is 0.03 eV higher, is spread out, with 3 F atoms off their sites in place of 2, whose sites span 2.72 Å. Form D, which is 0.46 eV higher, is at (0.19, 0.12, 0.27), with 1 Mg at 2.06 Å, 3 Rh at 2.93 to 3.27 Å, 2 F at 1.99 to 2.15 Å and 5 more F at 2.47 to 2.78 Å. Energies are counted from the interstitial's lowest form. The interstitial's lowest hops are one from form A to form C, of 0.82 Å, with its saddle at 0.04 eV; one from form A to form B, in which 3 atoms move together, by 1.54, 0.88 and 0.83 Å, at 0.05 eV; one from form A to form A, in which 3 atoms move together, by 1.65, 0.88 and 0.88 Å, at 0.13 eV; one from form A to form C, in which 3 atoms move, but not in step, by 1.63, 1.22 and 0.76 Å, at 0.13 eV; one from form B to form C, in which 4 atoms move, but not in step, by 2.02, 0.83, 0.82 and 0.76 Å, at 0.13 eV. Of 40 candidate hops, 22 were followed to a saddle, and 5 of those proved to be several hops in a row. The search dropped 9 of the 40 beforehand, for lying over about 5 eV halfway or for sliding to another resting place. As the potential relaxes them, without DFT, the hops that it followed to a saddle cross the crystal in all three directions at 0.47 eV, which is at best an upper limit. That figure doesn't count as a value. Halfway along, and roughly relaxed by the potential in the smaller cell, 2 hops whose saddles weren't reached lie at 0.06 eV and 0.72 eV. The search broke down there, so that is no result. Every barrier, place, length and energy here, but the perfect crystal's, comes from structures that the learned potential relaxed and DFT didn't. Fixed settings of the search for hops, unless a run says otherwise: BFGS relaxes the defect's forms to 0.015 eV/Å or for 150 steps, whichever comes first. Each hop is first relaxed halfway along, in up to 5 of the roomiest ways past the atoms in between. Only hops that may bear on a barrier, and a few more, get a band, by one of those ways. Another way gets one only if its middle lies below that band's top, so a lower way can be missed. A band starts with 5 to 9 images between its ends, and has springs of 1 eV/Å² and the improved tangent. FIRE moves it to 0.3 eV/Å or for 25 steps, and then, with its top image climbing and looser limits for the others, to 0.04 eV/Å or for 80 steps. A band that passes a resting place is split there. A top image that hasn't settled is then moved on its own, by BFGS. A hop is given up if its ends relax to other places, if over 0.12 eV/Å is left on its top image, or if an atom jumps over 2.2 Å between images. In a larger cell BFGS relaxes each form and saddle to 0.01 eV/Å or for 110 steps, with a saddle kept from moving along its unstable mode, or along its band if none is found. It counts as lost there if its fastest atom's distance to one of its 4 nearest neighbours changes by over 0.3 Å. Any band still running 120 minutes into the search is stopped, and so is any relaxation at 180 minutes. Fixed settings of the denser bands in PET-OMat: up to 12 hops that still have no saddle, and may decide the easiest path or the barrier that was asked for, get such bands from two starts, and keep the lower. Those have 7 to 35 images between their ends, whatever number the run has set, and springs of 5 eV/Å². FIRE moves them whole for up to 250 steps, and only then do their top images climb, by BFGS. They are given up 220 minutes into the search, and in this potential the search's other two limits on time are 180 minutes longer than usual. Within one search, any second potential only recalculates the energies, with no atom moved, and its figures aren't given here.", "The remaining notes are on the crystal's structure and ground state.", "The magnetic order is undecided, since the lowest states are too close to rank with confidence.", "The gap depends on the order: in r²SCAN and on the same k-points, another state, with opposed spins and no net moment, has a gap that is 0.11 eV wider.", "Without a U, the gap in r²SCAN of a compound with moments on an open d shell can be several times too narrow.", "The ground state leaves out spin–orbit coupling, which is strong on Rh, and can change or remove the moments, and with them the order and any gap."]}, "run_times": {"this_calculation": ["The learned potential PET-OMat, relaxations and nudged elastic bands for an interstitial's hops, then single points of the smaller cell in MACE-MPA-0 (65 atoms, at least 22 paths, minima and saddles relaxed again with 257 atoms): 89 min on 16 vCPUs (AMD EPYC)."]}}